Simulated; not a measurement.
{"formula": "SrCr3(BO3)4", "space_group": "R32", "property": "magnetic ground state among collinear orders", "method": {"name": "r²SCAN+U (U = 1 eV on Cr)", "program": "dft", "known_error": "On oxides and halides with a U in our tests, it told rightly whether a magnet has a net moment or is an antiferromagnet in 158 of 184, missed measured ordered moments by 0.3 μB on average, and gave an order to 10 of 11 that really have none. Its competing phases and elements may have used one too. Put on one zero, their energies agreed within 0.13 meV per atom in nine of ten, but about one magnetic run in fifty ended in another state."}, "notes": ["The moments are spins alone, and a site's is that within a sphere whose radius is about 0.4 of its atom's shortest bond.", "A label such as O2 counts that element's sites, in the structure's order.", "The polarisation is averaged over about 0.1 eV."], "caution": "Some of these results are doubtful; see the notes after them.", "structure": {"cell": {"a": 9.523, "c": 7.535}, "sites": [["Sr", "3a", 0, 0, 0], ["Cr", "9d", 0.5546, 0, 0], ["B", "3b", 0, 0, 0.5], ["B", "9e", 0.4413, 0, 0.5], ["O", "9e", 0.5878, 0, 0.5], ["O", "9e", 0.8543, 0, 0.5], ["O", "18f", 0.0295, 0.2196, 0.1978]], "relaxed_in": "r²SCAN+U (U = 1 eV on Cr)", "starting_structure": "a calculated one from the Alexandria database"}, "values": {"magnetic_order": "ferromagnetic", "kind_of_order_is_decided_in_this_method": true, "net_moment_μB_per_formula_unit": 8.0, "magnetisation_T": 0.47, "site_moments_μB": {"Cr": 2.22, "O2": -0.04}, "spin_polarisation_at_fermi_level_percent": 100, "whole_band_gap_of_the_insulating_spin_eV": 4.35, "list_of_orders": [{"order": "parallel spins", "energy_meV_per_magnetic_atom": 0}, {"order": "spins opposed in half of the Cr–Cr pairs at 3.12 Å and half at 4.43 Å", "energy_meV_per_magnetic_atom": 15.6}, {"order": "spins opposed in 2/3 of the Cr–Cr pairs at 3.12 Å and none at 4.43 Å", "energy_meV_per_magnetic_atom": 24}, {"order": "spins opposed in 1/3 of the Cr–Cr pairs at 3.12 Å and 1/3 at 4.43 Å", "energy_meV_per_magnetic_atom": 28}, {"order": "spins opposed in all of the Cr–Cr pairs at 3.12 Å and 1/3 at 4.43 Å", "energy_meV_per_magnetic_atom": 48}]}, "ground_state": {"method": "r²SCAN+U", "program": "dft", "energy_above_hull_meV_per_atom": 56}, "notes_on_the_results": {"notes": ["By their coarse meshes of k-points, the list's energies can be several meV off.", "This is the lowest state found from 11 collinear starts. The list's distances and energies, per Cr, are from rougher runs with fewer k-points, on the structure relaxed from parallel spins. With the two compared states relaxed and with the full k-points, the best other state of short period lies 17.5 meV per Cr higher. An order that turns over less often, as with two layers up and two down, lies closer to parallel spins, at +15.6 meV per Cr in the rougher runs, but isn't counted as the best other state. The list leaves out further states, from +29 up.", "The electrons with a U may settle in several states, and this is the lowest that a search found in this cell.", "The ground state's Fermi level lies about 0.3 eV below a gap of about 2.6 eV, with 1 hole between them for every 20 atoms. A functional without exact exchange, or a high symmetry, can spread out a carrier that the real crystal traps. It is a half-metal, with its gap in the minority spin.", "The crystal comes out as a metal with its U, which suits insulators: a U favours moments, and an order of charges or orbitals that would open a gap can be missed."]}}